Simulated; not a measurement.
{"formula": "FeAl3Si2", "space_group": "Pbcn", "property": "dilute substitutional solute", "of": {"solute": "S"}, "method": {"name": "r²SCAN supercell, relaxed in a fixed cell and corrected for its strain", "program": "dft", "known_error": "In pure non-magnetic metals, plain r²SCAN missed 22 measured heats of solution by 0.13 eV on average and up to 0.5, 32 changes of volume by 0.6 Å³ and up to 3.8, with transition metals' the worst, and 18 bindings with a vacancy by 0.07 eV and up to 0.2, and all three heats at saturation were 0.3 to 0.7 eV too high; no compound was checked."}, "notes": ["One atom of S took the place of one of Si or Al or Fe in a supercell of 96 atoms that repeats every 12.0 Å, and the atoms were relaxed in the fixed cell. Each of four unlike sites was calculated.", "An element's sites are numbered in the order in which the structure lists them.", "The remaining notes are on the crystal's structure and ground state.", "r²SCAN puts the magnetic metals Cr, Fe and Co too low in energy beside many of their compounds, so one that has been made can seem unstable, most of all where that element is among its competing phases."], "values": {"replaces": "Si", "heat_of_solution_from_its_element_eV": 0.03, "chemical_potential_of_the_replaced_atom_for_that_heat_from_its_element_eV": 0.0, "heat_of_solution_at_saturation_eV": 2.07, "change_of_volume_Å3_per_solute_atom": 0.4}, "structure": {"cell": {"a": 6.022, "b": 6.025, "c": 9.408}, "sites": [["Fe", "4c", 0, 0.0118, 0.25], ["Al", "4a", 0, 0, 0], ["Al", "8d", 0.1397, 0.3675, 0.1366], ["Si", "8d", 0.1636, 0.3275, 0.8451]], "relaxed_in": "r²SCAN", "starting_structure": "a calculated one from the Materials Project"}, "ground_state": {"method": "r²SCAN", "program": "dft", "energy_above_hull_meV_per_atom": 16, "magnetic_order": "none"}, "notes_on_the_results": {"notes": ["Its heat of solution on Si is 0.03 eV, counted from orthorhombic S₈ (space group Fddd). That is for the growth of the host that favours the solute most, with a chemical potential, counted from the element at 0 K, of 0.00 eV for Si, in equilibrium with elemental Si. The heat would be 0.97 eV on Al2, 1.22 eV on Al1 and 2.97 eV on Fe, in the growth that favours each. So those differences needn't be site preferences. The S prefers the site of Si to that of Al2 by 0.99 eV where the host is grown poorest in Si or Fe, and the site of Si to that of Al2 by 0.94 eV where it is poorest in Al. At saturation the heat on Si is 2.07 eV, with chemical potentials, counted from the elements at 0 K, of −2.04 eV for S and 0.00 eV for Si, in equilibrium with elemental Si, solid Fe₃Al₉Si (structure by analogy), solid Al₂S₃ from the Materials Project and solid FeSi₂ from the Materials Project. That heat depends on how stable solid Fe₃Al₉Si really is, for which only a predicted structure was used. The higher the heat at saturation, the less dissolves.", "With the S on Si, relaxing moves the nearest atoms: 2 Fe by 0.07 Å inwards; 6 Al by between 0.03 Å inwards and 0.09 Å outwards; 1 Si by 0.12 Å outwards. The S ends 0.16 Å off the site, and as nearest neighbours has 2 Fe at 2.41 to 2.45 Å, 6 Al at 2.54 to 2.84 Å and 1 Si at 2.89 Å. By the cell's stress and the host's bulk modulus, each atom of S would swell the crystal by 0.4 Å³, or 3% of a mean atom's volume. This state has no moments, and no run started with one on the solute.", "On Al2 the S would change the volume by +0.9 Å³, and has 2 Fe at 2.37 Å, 4 Si at 2.55 to 3.09 Å and 3 Al at 2.56 to 2.68 Å. On Al1 it would change the volume by +1.6 Å³, ends 0.67 Å off the site, and has 2 Al at 2.30 to 2.39 Å, 2 Fe at 2.31 to 2.39 Å and 2 Si at 2.53 to 2.73 Å. On Fe it would change the volume by +15.8 Å³, ends 0.83 Å off the site, and has 2 Si at 2.22 Å and 4 Al at 2.48 to 2.63 Å.", "No site between the atoms was calculated. Each cell was relaxed again after the S had been pushed 0.3 Å off its place, so that no symmetry could hold it. That lowered the cell's energy by 0.41 eV for the lone S on Al1, and the results above are for that form. A lower form may still have been missed. Zero-point motion and the entropy of vibrations are left out."]}, "run_times": {"this_property": ["Choice of a supercell: 2 s on 16 vCPUs (AMD EPYC).", "r²SCAN single point (24 atoms, 500 k-points): 16 s on 16 vCPUs (AMD EPYC).", "r²SCAN single point, 12 runs: from 13 s (24 atoms, 500 k-points) to 5.8 min (96 atoms, 5×5×5 k-mesh) on 16 vCPUs, summing to 29 min.", "r²SCAN relaxation in a fixed cell, 13 runs (96 atoms, 16 k-points): from 40 s (5 steps) to 76 s (7 steps) on 16 vCPUs (AMD EPYC), summing to 13 min.", "Together these used 11 vCPU-hours.", "Its runs, timed or not, include those on the perfect crystal, but not any shared ones behind its elements' energies and its competing phases."]}}